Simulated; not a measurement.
{"material": "amorphous C₆₃H₂₀Si₁₀N₇ at 2.733 g/cm³", "nominal_atomic_percent": {"C": 63.0, "H": 20.0, "N": 7.0, "Si": 10.0}, "how_its_cells_were_made": "Learned potentials (NEPs) cooled 6 melts of about 118 atoms (starting temperature 4000 K) at 8.8 to 35 K/ps, at the stated density. Of several coolings of each, the amorphous one of lowest energy was annealed by the learned potential PET-MAD. The amorphous ones were 6 from NEP89. VASP, in r²SCAN+rVV10 without spin, then relaxed each glass's atoms at 0 K. Springs hindered gas molecules from forming while it was hot. The density is an input. So fast a quench leaves far more dangling bonds than a real film has, and the composition may really crystallise or unmix.", "cell": "Number 3 of 6. One cell's values scatter about the glass's.", "atoms_in_the_cell": {"C": 75, "H": 24, "N": 8, "Si": 12}, "structure": {"method": "A learned potential's quench, last relaxed in r²SCAN+rVV10 by our DFT code.", "cubic_cell_side_angstrom": 9.416, "positions_angstrom": {"C": [[8.39, 0.83, 4.53], [7.74, 5.96, 1.91], [4.94, 6.77, 9.08], [2.11, 5.3, 7.19], [2.5, 8.37, 4.83], [3.49, 4.04, 4.8], [2.84, 8.95, 3.63], [7.2, 5.14, 3.09], [0.29, 3.79, 1.33], [4.24, 5.88, 8.23], [2.42, 2.98, 2.21], [0.56, 4.54, 0.1], [8.15, 0.84, 0.9], [0.18, 6.71, 7.57], [9.25, 6.55, 4.47], [8.45, 5.86, 8.02], [4.6, 2.77, 8.96], [8.69, 8.75, 2.83], [2.88, 6.08, 8.08], [4.9, 0.72, 7.75], [5.96, 6.31, 0.42], [5.11, 2.01, 3.24], [0.22, 1.38, 3.85], [3.28, 3.67, 1.47], [0.9, 7.13, 8.79], [0.29, 2.88, 3.55], [2.98, 7.77, 0.59], [4.55, 3.4, 7.7], [6.02, 4.28, 2.76], [4.16, 8.83, 7.81], [4.6, 3.16, 1.04], [0.61, 5.59, 5.25], [7.08, 2.88, 4.53], [7.29, 1.53, 5.2], [7.49, 9.4, 2.04], [0.49, 0.36, 2.67], [5.34, 5.06, 6.0], [2.23, 7.05, 8.91], [1.89, 9.2, 2.59], [7.79, 2.27, 0.44], [4.37, 8.1, 9.33], [5.03, 0.91, 4.03], [8.23, 3.48, 1.32], [6.33, 4.62, 8.23], [8.56, 8.86, 4.28], [8.72, 5.19, 9.18], [4.19, 6.35, 3.21], [4.91, 3.7, 5.26], [0.98, 5.87, 6.59], [4.51, 7.96, 6.58], [7.75, 4.83, 0.77], [0.94, 9.2, 0.43], [2.26, 9.05, 1.13], [7.23, 5.5, 7.41], [5.64, 4.13, 1.45], [2.48, 3.07, 5.31], [4.95, 0.87, 0.87], [0.22, 0.81, 1.23], [4.31, 9.16, 3.61], [6.77, 5.52, 6.13], [5.87, 0.81, 5.31], [5.69, 3.24, 3.95], [5.16, 1.4, 6.52], [1.06, 3.34, 2.36], [6.34, 4.9, 0.32], [5.29, 8.89, 0.86], [9.03, 7.86, 5.07], [3.29, 7.55, 5.76], [4.78, 1.42, 8.95], [4.88, 2.74, 6.49], [6.74, 6.98, 1.37], [4.97, 4.79, 7.55], [6.46, 8.38, 1.52], [0.19, 7.84, 0.43], [4.9, 1.9, 1.81]], "H": [[1.47, 6.45, 2.49], [2.84, 0.29, 6.61], [2.66, 4.55, 6.67], [7.98, 0.29, 9.4], [8.57, 7.99, 0.12], [6.7, 3.62, 8.04], [2.73, 2.05, 2.67], [0.69, 1.75, 1.02], [2.64, 2.79, 6.35], [6.71, 2.35, 0.37], [6.98, 0.66, 2.73], [4.71, 5.48, 2.82], [3.51, 5.12, 0.2], [3.46, 3.94, 3.72], [2.92, 0.49, 0.88], [4.94, 7.04, 6.96], [2.63, 2.52, 8.59], [1.44, 8.4, 5.08], [1.01, 1.13, 4.59], [2.59, 2.13, 4.76], [1.5, 5.04, 0.06], [7.31, 3.67, 5.25], [2.57, 7.31, 6.51], [6.8, 8.13, 7.95]], "N": [[6.45, 7.55, 4.38], [7.19, 8.45, 7.07], [2.8, 9.3, 7.54], [8.33, 2.42, 8.51], [0.11, 0.39, 7.08], [9.33, 3.14, 6.48], [3.05, 4.96, 1.09], [1.69, 2.21, 8.44]], "Si": [[7.42, 6.15, 4.58], [5.3, 7.77, 3.17], [0.79, 3.72, 5.12], [8.87, 8.27, 6.81], [3.88, 5.89, 4.99], [2.93, 6.43, 1.93], [6.05, 8.48, 5.77], [8.07, 3.48, 3.14], [1.4, 0.55, 8.21], [9.25, 7.05, 2.28], [0.41, 3.27, 8.15], [8.39, 1.75, 6.89]]}}, "density": {"method": "It's an input.", "g_per_cm3": 2.73}, "pressure": {"method": "The static pressure at that density, in r²SCAN+rVV10 by our DFT code.", "known_error": "It was within 1.5 GPa of VASP's in 19 films. It depends on the quench, and isn't a prediction of a deposited film's stress.", "caution": "Some of these results are doubtful; see the notes after them.", "gpa": 12.7, "notes_on_the_results": {"caution": ["At this density the quenched network is strongly compressed, so the values below aren't those of a film that is free of stress."]}}, "thermal_conductivity": {"method": "Calculated by the harmonic theory of Allen and Feldman, in r²SCAN+rVV10 without spin, by our plane-wave PAW DFT code. That relaxed the cell's atoms again at its volume, to 0.003 eV/Å, and found its force constants by perturbation theory, at 500 eV and the k-point (¼, ¼, ¼). They were interpolated to 4×4×4 wavevectors. The long-ranged forces of the Born charges are left out in this cell, where the filled and empty levels at that k-point, which may be a defect's, lie within 0.5 eV, and the levels there are smeared by 0.05 eV. A mode's diffusivity sums its couplings to the others by the heat flux, and we gave that sum's delta function a Gaussian's standard deviation of 2.4 meV, which is four spacings of the lower half of the modes. The modes have Bose–Einstein statistics, and the structure is frozen at every temperature. Anharmonicity, the long free paths of sound waves, any electrons' heat and a film's interfaces are left out.", "known_error": "It failed its check, and can read far too low. For 17 films of silicon nitride, silicon and carbon at room temperature, it gave a median 0.7 of the measured value, and 0.4 to 1.0 for eight in ten. It told them apart no better than one constant does. Hydrogenated silicon came out at a third of the measured value, and a bulk diamond-like carbon at under a tenth. Three carbon films read 0.8 to 1.5 at room temperature, and 0.4 to 0.9 at 100 K.", "cautions": ["Some of these results are doubtful; see the notes after them."], "at_300_k_w_per_m_k": 1.39, "along_x_y_and_z_at_300_k_w_per_m_k": [1.29, 1.35, 1.53], "by_temperature_w_per_m_k": {"100 K": 0.415, "150 K": 0.717, "200 K": 0.986, "250 K": 1.21, "300 K": 1.39, "400 K": 1.65, "500 K": 1.81, "600 K": 1.92}, "notes_on_the_results": {"cautions": ["In this cell, halving or doubling the Gaussian changes the value at 100 K by 28%."]}}, "run_times": ["r²SCAN+rVV10 relaxation, perturbation theory and Allen–Feldman sums in our DFT code (119 atoms): 456 s on 16 vCPUs (AMD EPYC)."]}